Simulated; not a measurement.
{"formula": "NiMn2Te4", "space_group": "C2/m", "property": "relaxed structure and formation energy", "method": {"name": "r²SCAN", "program": "dft", "known_error": "On magnetic metals in our tests, it missed measured formation enthalpies by 0.08 eV per atom and volumes by 2% on average. Its competing phases and elements may have used any of our builds. Put on one zero, their energies agreed within 0.13 meV per atom in nine of ten, but about one magnetic run in fifty ended in another state."}, "notes": ["A learned potential took the relaxation's first steps, and DFT finished it. No distortion of lower symmetry was looked for, except any that an order of spins or orbitals brings, so the crystal may be unstable against one.", "The values with spin–orbit coupling rest on a further run, with no atom moved and the spins started along c. All the others leave it out.", "The hull is built from a list of measured and predicted phases of these elements, in the same method. Most of those were relaxed by a learned potential and then loosely by DFT, which in a few left the potential's cell as it was.", "In our tests the cohesive energies of 22 transition metals missed by 0.4 eV per atom on average, and a compound carries its elements' errors in proportion.", "The states at the Fermi level are averaged over about 0.1 eV.", "A label such as Te1 counts that element's sites, in the structure's order.", "r²SCAN can give a metal moments that are too large, or that the real one lacks, and can choose the wrong order."], "structure": {"cell": {"a": 13.659, "b": 4.008, "c": 6.949, "beta": 119.26}, "sites": [["Ni", "2a", 0, 0, 0], ["Mn", "4i", 0.2565, 0, 0.2731], ["Te", "4i", 0.1123, 0, 0.4481], ["Te", "4i", 0.3739, 0, 0.0321]], "relaxed_in": "r²SCAN", "before_relaxation": {"source": "a calculated one from the Alexandria database", "space_group": "C2/m", "cell": {"a": 13.455, "b": 3.99, "c": 6.82, "beta": 120.16}, "sites": [["Ni", "2a", 0, 0, 0], ["Mn", "4i", 0.2514, 0, 0.2702], ["Te", "4i", 0.1137, 0, 0.4533], ["Te", "4i", 0.3737, 0, 0.0367]]}}, "values": {"formation_energy_eV_per_atom": -0.359, "energy_above_hull_meV_per_atom": 85, "cohesive_energy_eV_per_atom": 3.24, "band_gap_eV": 0.0, "states_at_fermi_level_per_eV_per_atom": 0.35, "unenhanced_sommerfeld_coefficient_mJ_per_K2_per_mol_of_atoms": 0.82, "density_g_per_cm3": 6.79, "volume_Å3_per_atom": 23.71, "magnetic_order": "ferrimagnetic", "kind_of_order_is_decided_in_this_method": true, "net_moment_μB_per_formula_unit": 6.27, "formation_energy_with_spin_orbit_eV_per_atom": -0.356, "band_gap_with_spin_orbit_eV": 0.0, "states_at_fermi_level_with_spin_orbit_per_eV_per_atom": 0.36, "dimensions_of_bonding": 3, "is_polar": false, "nearest_neighbours_Å": {"Ni–Te": 2.72, "Mn–Te": 2.75}, "neighbours": {"Ni": "6 Te at 2.72 Å and 2 Mn at 3.06 Å [NiTe₆ octahedron, angles 85 to 95°]", "Mn": "6 Te (2 at 2.75, 1 at 2.78 and 3 at 2.83 Å) and 1 Ni at 3.06 Å [MnTe₆ octahedron, angles 84 to 93°]", "Te1": "1 Ni at 2.72 Å and 3 Mn (2 at 2.75 and 1 at 2.78 Å)", "Te2": "2 Ni at 2.72 Å and 3 Mn at 2.83 Å"}, "shortest_distances_of_other_pairs_Å": {"Mn–Mn": 3.81}, "lowest_mixture_of_other_formulas": [{"formula": "MnTe", "space_group": "P4/nmm", "share_of_atoms": 0.571, "formation_energy_eV_per_atom": -0.607, "structure_is_from": "our own calculations"}, {"formula": "NiTe2", "space_group": "P-3m1", "share_of_atoms": 0.429, "formation_energy_eV_per_atom": -0.225, "structure_is_from": "the Materials Project"}], "energy_above_that_mixture_meV_per_atom": 85}, "notes_on_the_results": {"notes": ["Through its 6 Te, Ni shares faces with 2 Mn, edges with 2 Ni, and corners with 12 Mn. Through its 6 Te, Mn shares a face with 1 Ni, edges with 6 Mn, and corners with 6 Ni.", "The formation energy is relative to ferromagnetic fcc Ni, antiferromagnetic δ-Mn (lower in r²SCAN than its usual form) and trigonal Te.", "Another structure of this formula, one from Alexandria in space group Fd-3m, lies 17 meV per atom below the crystal. That structure has a formation energy of −0.375 eV per atom and 25.1 Å³ per atom, and is listed with 14 atoms in its primitive cell. On its own mesh of k-points, that structure's gap is zero in r²SCAN (a full calculation may find another magnetic order, and a gap that differs by about 1 eV).", "The MnTe in the mixture lies 49 meV per atom below its usual form, which is in space group P6_3/mmc (COD 1537607)."]}, "run_times": {"relaxation_and_ground_state": ["The learned potential PET-OMat, first guess at the structure, which DFT may not use (7 atoms): 11 s on 4 vCPUs (Intel Xeon).", "r²SCAN single point (7 atoms, 60 k-points, spin-polarised): 3.3 min on 4 vCPUs (Intel Xeon).", "r²SCAN relaxation, 2 runs (spin-polarised): 17 s (14 atoms, 135 k-points, 5 steps) and 18 s (7 atoms, 240 k-points, 6 steps) on 16 vCPUs.", "r²SCAN single point, 20 runs (spin-polarised): from 6 s (7 atoms, 288 k-points, light settings) to 29 s (14 atoms, 180 k-points, light settings) on 16 vCPUs, summing to 4.9 min.", "r²SCAN single point with band energies (7 atoms, 560 k-points, bands at 372 k-points, spin-polarised): 52 s on 16 vCPUs (Intel Xeon).", "r²SCAN single point with density of states (7 atoms, 135 k-points, 1,080-point k-mesh for the density of states, spin-polarised): 12 s on 16 vCPUs (AMD EPYC).", "r²SCAN+SOC single point with density of states (7 atoms, 135 k-points, 1,080-point k-mesh for the density of states): 34 s on 16 vCPUs (AMD EPYC).", "Together these used 2.1 vCPU-hours."]}}